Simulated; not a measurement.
{"guest": "S", "face": "TaSi₂(10-12)", "about": "S on the face and between the atoms under it. That bears on whether it gathers at the face of a growing film of TaSi2, or is buried in it. The face was cut from the crystal with a = 4.80, c = 6.59 Å, with Si outermost.", "coverage": "1 S atom in the cell, or 1.0 on each nm²", "method": "Plane-wave PAW DFT in VASP 6.6.1, with its usual datasets at 450 eV. rev-vdW-DF2 made the structures, from the proposals of the learned potential PET-MAD. RPBE, BEEF-vdW and r²SCAN+rVV10 are single points on those, with all lengths scaled to each one's own lattice. The face is an ideal one, in a small cell with no other defect, and energies are electronic unless they say otherwise. The slab is Ta24Si52, 10.2 Å thick with its lowest 24 atoms held, in a cell of 1.02 nm² by 23.9 Å. Its k-mesh is 2×2 shifted for structures and 4×3 shifted for energies, which are extrapolated from a Gaussian smearing of 0.2 eV, and have a dipole correction. The slab's runs have no spin, and each state was tested for a magnet from one start in rev-vdW-DF2. As the clean slab relaxed, an atom moved by 0.37 Å from the ideal cut. Against rev-vdW-DF2's, lengths are +0.6% in RPBE, +0.0% in BEEF-vdW, -0.5% in r²SCAN+rVV10. A depth is measured from the surface that a ball of radius 4 Å traces as it rolls over the film's nuclei. An atom is on the face where that is negative, shallow down to 2.15 Å, and deep from there to 4.3 Å.", "search": "PET-MAD relaxed 224 starts of the atom, on the face and under it, and found 28 minima that leave the other atoms on their sites. DFT relaxed the lowest few of each zone, and also started in up to three shallow holes where PET-MAD has no minimum. A zone's state is the lowest that ended there. Any structure in which whole planes of the film had slid was set aside, even if lower, since these values are for the unfaulted film. PET-MAD then tried 96 bands between near minima, and 48 pushes of the atom. A top is the highest saddle that DFT converged on the lowest route that was found between two states, and was followed down on both sides. A route may begin at any site on the face whose depth is less than −0.8 Å, since moves along the face are taken to be easier. A lower state or route may exist, and a hop this near the face needn't have the bulk's barrier. Last, as a test, each buried state with a film atom over 0.6 Å off its clean site was shaken at random, by about 0.08 Å an atom, and relaxed again. One such shake can miss an unstable state.", "known_errors": ["Our check against measurements, mostly quoted ones, had only lone atoms in pure metals, with no halogen and only two on a lattice site. It added the interstitials' zero-point energies. For the deepest H's energy against the enthalpy of solution in the bulk, in 14 cases (H), rev-vdW-DF2 was off by a mean 0.11 eV (24% of their mean size), and by 21% in the changes between them, which met our mark. The first figure is 42% in RPBE, 52% in BEEF-vdW and 23% in r²SCAN+rVV10. For the face's state against the deepest, beside the enthalpy of segregation, in 15 cases (C, S, Si and H), rev-vdW-DF2 was off by a mean 0.29 eV (23% of their mean size), and by 56% in the changes between them, which missed our mark. The first figure is 25% in RPBE, 25% in BEEF-vdW and 30% in r²SCAN+rVV10. Those on a lattice site were off by 0.70 eV (50%) and 0.75 eV (79%), against measurements that we had marked beforehand as weak.", "For the barriers against measured ones, most of which are of diffusion in the bulk and were set beside the inner hop's, in 15 cases (C, H, N and O), rev-vdW-DF2 was off by a mean 0.24 eV (18% of their mean size), and by 34% in the changes between them, which missed our mark. The first figure is 17% in RPBE, 19% in BEEF-vdW and 19% in r²SCAN+rVV10.", "In random samples, the differences between a case's states and tops moved by a mean 0.01 eV (1% of their mean size) and at most 0.10 eV, in 174 cases, with two more k-points each way in rev-vdW-DF2. Lone atoms' formation energies then moved by a mean 0.01 eV (1% of their mean size) and at most 0.14 eV, in 171 cases. The Bader charges' grid wasn't tested.", "Our DFT code, a second code with its own datasets, differed on the energies between states and tops by a mean 0.02 eV (1% of their mean size) and at most 0.14 eV, in 122 cases, and in r²SCAN+rVV10 by a mean 0.02 eV (1% of their mean size) and at most 0.15 eV, in 122 cases. It didn't repeat the formation energies.", "On lattice sites, a larger slab moved those differences in rev-vdW-DF2 by a mean 0.11 eV (13% of their mean size) and at most 0.53 eV, in 18 cases, and the formation energies by a mean 0.09 eV (5% of their mean size) and at most 0.59 eV, in 20 cases.", "Between the atoms, a larger slab moved those differences in rev-vdW-DF2 by a mean 0.08 eV (4% of their mean size) and at most 0.37 eV, in 9 cases, and the formation energies by a mean 0.05 eV (4% of their mean size) and at most 0.20 eV, in 9 cases.", "With three times the starts, on the same potential, 1 of 119 states and 1 of 15 tops were new or over 0.05 eV lower."], "states": {"on the face": {"formation_energy_eV": {"from": "H2S less H2, in the gas", "rev-vdW-DF2": -2.26, "RPBE": -1.7, "BEEF-vdW": -2.06, "r²SCAN+rVV10": -2.21, "range": "0.56 eV, 27% of their mean size", "signs": "agree"}, "in_rev-vdW-DF2": {"depth_Å": -1.7, "height_over_the_clean_face's_outermost_atoms_Å": 0.49, "nearest_neighbours_Å": {"Si": [2.22], "Ta": [2.5, 2.56]}, "bader_charge_e": -1.04, "largest_move_of_a_film_atom_Å": 0.96, "strain_energy_of_the_film_without_its_guests_on_the_structures_mesh_eV": 0.59, "wavenumbers_cm-1": "209 262 297", "it_and_its_neighbours_Å": "S 0.00 0.00 0.49; Si 2.14 -0.10 -0.09; Ta -1.08 1.51 -1.18; Ta 0.12 -1.55 -1.54"}}, "shallow": {"formation_energy_eV": {"from": "H2S less H2, in the gas", "rev-vdW-DF2": 3.1, "RPBE": 3.74, "BEEF-vdW": 3.58, "r²SCAN+rVV10": 3.57, "range": "0.64 eV, 18% of their mean size", "signs": "agree"}, "energy_over_that_on_the_face_eV": {"rev-vdW-DF2": 5.35, "RPBE": 5.44, "BEEF-vdW": 5.64, "r²SCAN+rVV10": 5.78, "range": "0.43 eV, 8% of their mean size", "signs": "agree"}, "in_rev-vdW-DF2": {"depth_Å": 1.29, "height_over_the_clean_face's_outermost_atoms_Å": -2.28, "nearest_neighbours_Å": {"Si": [2.24, 2.34, 2.37], "Ta": [2.29, 2.61, 2.71]}, "bader_charge_e": -1.38, "largest_move_of_a_film_atom_Å": 1.25, "strain_energy_of_the_film_without_its_guests_on_the_structures_mesh_eV": 4.44, "wavenumbers_cm-1": "218 287 453", "it_and_its_neighbours_Å": "S 0.00 0.00 -2.28; Si -2.10 0.73 -2.53; Ta 1.06 -0.81 -0.41; Si 0.74 1.89 -3.45; Si 0.84 -0.97 -4.27; Ta -0.47 2.34 -1.24; Ta -1.67 -1.90 -3.26"}}, "deep": {"formation_energy_eV": {"from": "H2S less H2, in the gas", "rev-vdW-DF2": 4.16, "RPBE": 4.74, "BEEF-vdW": 4.58, "r²SCAN+rVV10": 4.63, "range": "0.58 eV, 13% of their mean size", "signs": "agree"}, "energy_over_that_on_the_face_eV": {"rev-vdW-DF2": 6.42, "RPBE": 6.44, "BEEF-vdW": 6.64, "r²SCAN+rVV10": 6.84, "range": "0.42 eV, 6% of their mean size", "signs": "agree"}, "in_rev-vdW-DF2": {"depth_Å": 2.84, "height_over_the_clean_face's_outermost_atoms_Å": -3.81, "nearest_neighbours_Å": {"Si": [2.17, 2.21], "Ta": [2.25, 2.62, 2.64]}, "bader_charge_e": -1.33, "largest_move_of_a_film_atom_Å": 1.22, "strain_energy_of_the_film_without_its_guests_on_the_structures_mesh_eV": 4.62, "wavenumbers_cm-1": "189 327 498", "it_and_its_neighbours_Å": "S 0.00 0.00 -3.81; Si -0.64 1.29 -5.44; Si 2.14 0.06 -4.34; Ta -1.13 -1.59 -2.69; Ta 1.54 0.11 -1.70; Ta 0.52 -0.93 -6.23"}}}, "barriers": {"rates": "By transition-state theory for one atom, at kT/h over the highest in free energy of the top and the two states, with no tunnelling or count of equivalent paths. Only that atom vibrates, harmonically and as in rev-vdW-DF2, with modes under 50 cm⁻¹ raised to that. At a top it has the two modes across its own motion.", "°C": [200, 300, 400], "from the face to the shallow state": {"route": "PET-MAD's route has 2 saddles, of which DFT tried the highest 2. DFT tried the tops of 3 routes.", "inward": {"barrier_eV": {"rev-vdW-DF2": 5.87, "RPBE": 6.0, "BEEF-vdW": 6.14, "r²SCAN+rVV10": 6.43, "range": "0.56 eV, 9% of their mean size"}, "rev-vdW-DF2_zero_point_change_to_the_top_eV": -0.01, "rev-vdW-DF2_prefactor_at_300_°C_per_s": "4.0e+12", "log10_rate_constant_per_s": {"rev-vdW-DF2": [-49.9, -39.0, -31.3], "RPBE": [-51.2, -40.1, -32.2], "BEEF-vdW": [-52.8, -41.4, -33.3], "r²SCAN+rVV10": [-55.9, -43.9, -35.5], "range": [6.0, 4.9, 4.2]}}, "outward": {"rev-vdW-DF2_zero_point_change_to_the_top_eV": -0.02, "rev-vdW-DF2_prefactor_at_300_°C_per_s": "5.8e+12", "log10_rate_constant_per_s": {"rev-vdW-DF2": [7.4, 8.3, 9.0], "RPBE": [7.0, 8.1, 8.8], "BEEF-vdW": [7.5, 8.4, 9.1], "r²SCAN+rVV10": [6.0, 7.2, 8.1], "range": [1.5, 1.2, 1.0]}}, "top_in_rev-vdW-DF2": {"height_over_the_clean_face's_outermost_atoms_Å": -1.83, "nearest_neighbours_Å": {"Si": [2.26, 2.28, 2.72], "Ta": [2.35, 2.48]}, "bader_charge_e": -1.28, "largest_move_of_a_film_atom_Å": 1.48, "strain_energy_of_the_film_without_its_guests_on_the_structures_mesh_eV": 5.15, "wavenumbers_cm-1": "247 429", "it_and_its_neighbours_Å": "S 0.00 0.00 -1.83; Si 0.54 1.57 -3.37; Si -2.14 0.35 -2.52; Ta 0.95 -1.56 -0.36; Ta -0.79 2.27 -1.21; Si 0.50 -1.28 -4.18"}, "minima_on_its_two_sides_in_rev-vdW-DF2": {"outer": {"is": "on the face", "depth_Å": -1.7, "eV_against_the_top_on_the_structures_mesh": -5.89}, "inner": {"is": "shallow", "depth_Å": 1.29}}}, "from the shallow state to the deep state": {"route": "PET-MAD's route has 6 saddles, of which DFT tried the highest 2.", "inward": {"no_single_barrier_or_rate": "In rev-vdW-DF2 on the structures' mesh, the route passes a minimum 5.37 eV under this state, at a depth of -1.7 Å, from which it has to climb 6.48 eV. That minimum would hold the atom, and the top's height wouldn't give the time that this way takes.", "top_over_this_state_eV": {"rev-vdW-DF2": 1.15, "RPBE": 1.08, "BEEF-vdW": 1.1, "r²SCAN+rVV10": 1.18, "range": "0.10 eV, 9% of their mean size"}}, "outward": {"no_single_barrier_or_rate": "In rev-vdW-DF2 on the structures' mesh, the route passes a minimum 6.41 eV under this state, at a depth of -1.7 Å, from which it has to climb 5.89 eV. That minimum would hold the atom, and the top's height wouldn't give the time that this way takes.", "top_over_this_state_eV": {"rev-vdW-DF2": 0.08, "RPBE": 0.09, "BEEF-vdW": 0.09, "r²SCAN+rVV10": 0.12, "range": "0.04 eV, of values near zero"}}, "top_in_rev-vdW-DF2": {"depth_Å": 2.6, "height_over_the_clean_face's_outermost_atoms_Å": -3.67, "nearest_neighbours_Å": {"Si": [2.19, 2.25], "Ta": [2.24, 2.56]}, "bader_charge_e": -1.29, "largest_move_of_a_film_atom_Å": 1.13, "strain_energy_of_the_film_without_its_guests_on_the_structures_mesh_eV": 4.3, "wavenumbers_cm-1": "310 471", "it_and_its_neighbours_Å": "S 0.00 0.00 -3.67; Si -0.58 1.05 -5.50; Ta -1.02 -1.83 -2.88; Si 2.15 -0.19 -4.32; Ta 1.59 -0.10 -1.67"}, "minima_on_its_two_sides_in_rev-vdW-DF2": {"outer": {"is": "with one of the film's atoms moved by over 1.5 Å", "depth_Å": 1.96, "eV_against_the_top_on_the_structures_mesh": -3.58}, "inner": {"is": "deep", "depth_Å": 2.85, "eV_against_the_top_on_the_structures_mesh": -0.06}}}}, "doubts": ["Some of these results are doubtful; see the notes after them."], "notes_on_the_results": {"doubts": ["The shallow state has one of the film's atoms 1.2 Å off its site, so its energy includes that rearrangement.", "The shallow state isn't the lowest that was found. A structure with one of the film's atoms moved by over 1.5 Å lies 2.71 eV lower, in rev-vdW-DF2 on the structures' mesh, and such structures weren't sought for themselves.", "The deep state has one of the film's atoms 1.2 Å off its site, so its energy includes that rearrangement.", "The deep state isn't the lowest that was found. A structure with one of the film's atoms moved by over 1.5 Å lies 3.77 eV lower, in rev-vdW-DF2 on the structures' mesh, and such structures weren't sought for themselves.", "The top before the shallow state may be too high, as another route couldn't be settled in DFT. Its proposed saddle didn't converge."]}, "run_times": ["a search with the learned potential PET-MAD, 6 runs (76 to 77 atoms): 21 to 9,347 s each on 16 vCPUs (AMD EPYC).", "rev-vdW-DF2 single point on a slab in our DFT code, 6 runs (76 to 77 atoms): 53 to 178 s each on 16 vCPUs (AMD EPYC, Intel Xeon).", "r²SCAN+rVV10 single point on a slab in our DFT code, 6 runs (76 to 77 atoms): 127 to 547 s each on 16 vCPUs (AMD EPYC, Intel Xeon)."]}